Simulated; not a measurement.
{"film": "amorphous In–Ga–Zn oxide (In:Ga:Zn = 2:1:3)", "defect": "one added H", "method": "Plane-wave PAW DFT in VASP 6.6.1, with the potentials In_d, Ga_d_GW, Zn, O and H, at 450 eV, in a periodic amorphous cell of about 72 metal atoms, made self-consistent at the one k-point (¼, ¼, ¼). Each run begins with a rough one in PBEsol, which in a charged cell gives a BRMIX warning, as it starts from neutral atoms. Every run is a single point at a structure that r²SCAN relaxed in our DFT code, in a cell that a learned potential had quenched. A defect's structure is a minimum from a search about one site. It needn't be the lowest there, nor its charge the stable one. The cell has one defect for about 100 O, and a uniform background cancels any charge. Its O are matched to the perfect film's by the least movement, which also names any vacant site, and a distance from the defect is from the nearest of that site and its H. r²SCAN and LAK are meta-GGAs, and HSE06 is a screened hybrid. A quadrupole coupling, as NMR sees it, is C_Q = eQV_zz/h, where V_zz is the largest principal value in size of the electric field gradient at the nucleus, with the atoms at rest and no spin. η is that tensor's asymmetry, from 0 to 1, and near 1 the sign of C_Q means little. Q is 2.85783 for ²H, −25.58 for ¹⁷O, 772 for ¹¹⁵In, 107 for ⁷¹Ga and 122 for ⁶⁷Zn, in mb (Pyykkö, Mol. Phys. 116, 1328, 2018), the last good to 8%. The cores are frozen, so their polarisation is left out. The atoms described are any H, any hydroxyl's O, the nearest metal to any H on metal and, where electrons are trapped, the nearby metal or pair of metals whose spheres gain most s electrons in r²SCAN. Beside an H, those must also match the metals that hold the electrons in our DFT code. If that leaves no O or no metal, the most changed one is added, which is that within 4 Å whose 1s level the defect moves most, up or down. In, Ga and Zn count as bonded to O within 2.65, 2.35 and 2.5 Å, and to H within 2.45, 2.2 and 2.25, and H to O within 1.3.", "film's_making": "The film is modelled by 7 cubic, periodic and stoichiometric cells of 162 atoms, with no surface and no hydrogen of their own. A learned potential cooled each from a melt, at 10 K/ps from 1,900 to 700 K, at no pressure. 3 more of this film's cells were dropped for beginning to crystallise. r²SCAN relaxed the cells to zero pressure, though a cube keeps a shear stress of about 1 GPa, and aged them: it put a vacancy (neutral, and +2) or a proton at each O, or a hydride beside each metal atom, relaxed, undid that and relaxed again, and kept any form that was over 0.04 eV lower with no O–O or metal–metal bond. A wider search can still find lower ones. A sputtered or ALD film isn't made so, and its structure may differ.", "known_errors": "Against PySCF's r²SCAN with all electrons in 11 small molecules, the gradients at In, Ga and Zn were on average 10 to 12% too small with the usual potentials, and 2 to 4% with semicore ones, which free the next s and p shells. With either they were about 4% too small at O, and 3% too large at H. In four cells of amorphous InGaZnO₄, semicore potentials raised In's by 10%, Ga's by 9% and Zn's by 4%. No value here is corrected for that. In five defects' cells with the usual potentials, a cutoff of 600 eV or four k-points moved an element's in r²SCAN by under 1% on average. No larger cell was tried, and no second code has repeated a film.", "lab_check": "Against seven measured couplings of Zn, Ga and O in crystalline oxides and hydroxides, r²SCAN's median miss was 20%, which misses our bar of 15%, LAK's 20% and HSE06's 18%. r²SCAN's were 20 to 26% too small at three Ga, 43% at the one Zn, and up to 17% too large at three O. With semicore potentials, which we tried afterwards, its median miss was 18%. We found none at In or H, or in a film.", "series": "Quadrupole couplings: added H atoms in amorphous In–Ga–Zn oxide (In:Ga:Zn = 2:1:3)", "cell": {"name": "cell 4, site 84", "atoms_with_no_defect": "In24 Ga12 Zn36 O90", "side_Å": 12.63, "film's_density_g/cm³": 6.06}, "charge": "+1", "hydrogen_is": "a hydroxyl", "atoms_within_4_Å_of_the_defect_or_described_below,_by_their_numbers_in_this_cell,_xyz_in_Å": "H 162: 0.00 0.00 0.00; O 120: -0.77 -0.15 0.64; O 85: 1.12 0.35 -0.93; Zn 44: -0.75 1.58 1.59; Zn 57: 0.49 -0.53 2.38; In 10: -2.02 -1.35 -0.66; O 81: 1.26 -1.86 1.27; Ga 32: 1.72 2.05 -0.44; In 14: 2.56 -0.96 -0.15; In 16: 0.10 0.77 -2.68; O 90: -0.86 -1.08 -2.50; O 95: 0.26 2.89 0.47; O 111: -1.58 1.84 -1.71; O 84: 2.96 0.99 0.74; O 104: -0.72 -3.06 -0.71; O 152: 0.84 1.44 2.78; O 149: 0.86 2.68 -2.15; Zn 67: 0.24 -3.45 0.93; O 127: -2.54 1.45 2.17; Ga 34: -0.88 3.43 -1.02; O 87: -3.08 -1.65 1.23; O 115: 2.07 -2.46 -1.85; Ga 25: 0.32 -3.00 -2.30; O 158: -3.61 -0.21 -1.58", "about_this_form": ["The film doesn't go back once this defect is undone, so its changes include a lasting rearrangement."], "nuclei": [{"nucleus": "²H of atom 162", "is": "a hydroxyl's H", "neighbours_(and_how_many_O_each_metal_has)": "nearest O at 1.013 and 1.49 Å; its O has Zn at 1.98 Å (4 O), In at 2.17 Å (6 O), Zn at 2.19 Å (5 O)", "C_Q_MHz": {"r²SCAN": 0.157, "LAK": 0.152, "HSE06": 0.157}, "η": {"r²SCAN": 0.13, "LAK": 0.14, "HSE06": 0.13}}, {"nucleus": "¹⁷O of atom 120", "is": "a hydroxyl's O", "neighbours_(and_how_many_O_each_metal_has)": "Zn at 1.98 Å (4 O), In at 2.17 Å (6 O), Zn at 2.19 Å (5 O); H at 1.013 Å", "from_the_defect_Å": 1.01, "in_the_perfect_film": "Zn at 2.06 Å (4 O), Zn at 2.13 Å (5 O), In at 2.14 Å (5 O), In at 2.16 Å (6 O)", "moved_from_there_Å": 0.99, "in_the_perfect_film_in_r²SCAN": {"C_Q_MHz": 6.19, "η": 0.15}, "C_Q_MHz": {"r²SCAN": 4.66, "LAK": 4.62, "HSE06": 4.8}, "η": {"r²SCAN": 0.15, "LAK": 0.22, "HSE06": 0.14}}, {"nucleus": "⁶⁷Zn of atom 57", "is": "the most changed metal within 4 Å", "neighbours": "O at 1.90, 1.91, 2.04, 2.19 and 2.43 Å; nearest metal Zn at 2.58 Å", "from_the_defect_Å": 2.49, "in_the_perfect_film": "O at 1.89, 1.93, 2.00, 2.13 and 2.41 Å; nearest metal Zn at 2.53 Å", "moved_from_there_Å": 0.17, "in_the_perfect_film_in_r²SCAN": {"C_Q_MHz": -22.0, "η": 0.89}, "C_Q_MHz": {"r²SCAN": 28.3, "LAK": 28.9, "HSE06": 28.9}, "η": {"r²SCAN": 0.67, "LAK": 0.66, "HSE06": 0.67}}], "other_atoms_within_4_Å": {"columns": "the atom (and its neighbours), its distance from the defect in Å, C_Q in MHz in the perfect film in r²SCAN, the same here in r²SCAN, LAK and HSE06, and η here in r²SCAN", "rows": ["O 85 (In2Ga) 1.49 -1.21 2.32 2.08 2.53 0.58", "Zn 44 (4 O) 2.36 20.3 -20.6 -20.9 -21.5 0.38", "In 10 (6 O) 2.52 160 74 74 79 0.56", "O 81 (InZn3) 2.58 2.31 2.27 2.15 2.33 0.71", "Ga 32 (5 O) 2.71 21.4 14.7 14.7 15.2 0.96", "In 14 (6 O) 2.74 210 214 213 225 0.37", "In 16 (5 O) 2.79 -272 -218 -216 -235 0.50", "O 90 (In2GaZn, was In2Zn) 2.85 3.03 -2.33 -2.17 -2.48 0.72", "O 95 (InGa2Zn) 2.94 -2.17 2.26 2.17 2.39 0.63", "O 111 (InGa2) 2.97 3.96 4.90 4.51 5.16 0.06", "O 84 (InGaZn2) 3.21 1.12 1.66 1.67 1.67 0.67", "O 104 (InGaZn2) 3.22 -2.78 -2.69 -2.65 -2.76 0.32", "O 152 (InZn4, was Zn4) 3.24 -3.29 2.71 2.62 2.79 0.97", "O 149 (In2Ga2) 3.54 3.35 2.89 2.73 3.00 0.56", "Zn 67 (4 O) 3.58 13.0 12.2 12.4 12.4 0.34", "O 127 (In2Zn2) 3.64 2.17 2.26 2.16 2.36 0.96", "Ga 34 (5 O) 3.69 -12.0 -12.6 -12.7 -13.1 0.87", "O 87 (In3, was In4) 3.70 2.28 4.60 4.28 4.86 0.78", "O 115 (InGaZn2) 3.71 -2.83 -3.25 -3.10 -3.42 0.92", "Ga 25 (5 O, was 4 O) 3.79 17.8 14.4 14.6 15.0 0.59", "O 158 (In2Ga) 3.95 3.83 4.20 3.93 4.42 0.35"]}, "run_times": ["r²SCAN ground state, with core levels and field gradients, in VASP, 2 runs (162 to 163 atoms): 362 to 672 s each on 16 vCPUs (AMD EPYC, Intel Xeon).", "LAK ground state, with core levels and field gradients, in VASP (163 atoms): 1,107 s on 16 vCPUs (AMD EPYC).", "HSE06 ground state, with core levels and field gradients, in VASP (163 atoms): 2,687 s on 16 vCPUs (Intel Xeon)."]}